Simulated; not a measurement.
{"title": "HF replacing Br on (*Ge)₃GeBr, on Ge(111), with one Br on each top Ge atom", "sort": "exchange of an end group", "process": "chemical etching, by neutral molecules or atoms in a vacuum, with no ions, light or solvent", "equation": "(*Ge)₃GeBr + HF(g) → (*Ge)₃GeF + HBr(g)", "notation": "A star marks an atom that is bound to the rest of the solid, a dot a dangling bond, and (g) one molecule or atom in the gas.", "surface": "Ge(111), with one Br on each top Ge atom. It was made from the H-ended face, with Br in place of each H.", "molecules": ["HF, hydrogen fluoride"], "series": [{"series": "A molecule breaks one of a surface atom's bonds (the proton's relay: none; the surface: Ge(111), with one Br on each top Ge atom; the site: 1; the bond: to Br; the atom's end groups: Br; the atom's bonds to the solid: 3)", "what_changes": "the etchant", "here": "HF"}, {"series": "A molecule breaks one of a surface atom's bonds (the etchant: HF; the proton's relay: none; the atom's end groups: Br; the atom's bonds to the solid: 3; the kind of bond: an end group's)", "what_changes": "the surface and its site", "here": "Ge(111), with one Br on each top Ge atom; site 1; (*Ge)₃GeBr; bond to Br"}], "method": {"slab": "The slab was cut from the bulk crystal, with 3 bilayers and an H-capped back. The lowest bilayer and its H are held. For this record DFT relaxed all but the 27 held atoms of the slab's 72 (Ge₅₄H₉Br₉), in a periodic cell of 12.00 by 12.00 Å at 120° (1.25 nm²) that is 27.5 Å high.", "dft": "Plane-wave PAW DFT, with a cutoff of 570 eV (around which the plane waves fade out), a 2×2 mesh of k-points shifted from Γ by 0.5 and 0.5 of a step, Gaussian smearing of 0.01 eV and a dipole correction. Each gas is one molecule in a box, at the same cutoff. Structures were converged on r²SCAN+rVV10's own forces, to 0.03 eV/Å unless a doubt says otherwise, by our optimiser, in which a learned potential only chooses the next point. Each energy is then a single point with a search for lower electronic states, magnetic ones included. The values in HSE06-D3(BJ), rev-vdW-DF2, RPBE and ωB97M-V are such single points on r²SCAN+rVV10's structures, and not those methods' own minima or saddles. RPBE has no dispersion term, so can put a state that dispersion binds, as it does a large adsorbed molecule, far too high.", "search": "Paths were searched with the potential PET-MAD (PET-MAD-S 1.6, learned from r²SCAN without spin), with D3(BJ) added. From 1 choice of reacting atoms it relaxed 97 poses with the bonds half made, tried to climb from 3 of them to saddles, and drove the bonds from 10 other starts, and found 13 paths, repeats included. 3 of the lowest paths were then tried in DFT. The record gives one that runs downhill from the gas if there is one, and otherwise the lowest, preferring those without side reactions. Each saddle has a negative curvature in DFT, and was followed down on both sides. A lower path, or another reaction altogether, may exist. Any barrier between the gas and the path's start wasn't searched for in DFT. Beside those counts, a second search from 22 new starts, with another learned potential, offered DFT one further path. The lowest product was also sought by a second search, from new starts.", "clusters": "A value “on a cluster” is the slab's in ωB97M-V, plus the named method's less ωB97M-V's on H10BrFGe4, which is cut from each structure around the reacting atoms, with H on its 9 cut bonds. A gas is its own cluster. Those runs are the DFT code's, all-electron and scalar-relativistic, with the functionals in x2c-TZVPPall with added diffuse functions, and with no counterpoise correction. CCSD(T) is on restricted Hartree–Fock orbitals, with a frozen core and frozen natural orbitals, in x2c-TZVPPall, and MP2 adds the step to x2c-QZVPPall with diffuse functions, without extrapolating. Whatever the cluster leaves out, such as most of a molecule's binding by dispersion, stays the hybrid's. As a test of the cut, the change from r²SCAN+rVV10 to ωB97M-V in the barrier differs by 0.02 eV between cluster and slab, or 1% of that value.", "zero_point_terms": "They are harmonic, from the vibrations of 7 atoms at and around the reacting bonds, with all the others held.", "warnings": "The optimiser's points go through the program's interface for dynamics, which can warn of a trajectory's energy whenever the search jumps to an unrelated structure. A real change of electronic state at a given structure shows against its single point, and is then listed as a doubt."}, "known_errors": ["Where 17 saddles from the same search were set against experiments, mostly for small molecules on silicon and metals, r²SCAN+rVV10's energy from the gas was off by 0.38 eV on average (70% of their mean size), and too low in 16. Against seven measured activation energies of eliminations from silanes, halodisilanes and germanes in the gas, r²SCAN+rVV10 with zero-point terms was off by 0.18 eV on average (8%), and missed our mark on the changes between like reactions (0.28 eV off, or about 100% of their mean size). On those molecules ωB97M-V (7%) and CCSD(T) (5%) met our marks. The highest step of one atom's removal didn't predict the measured activation energies of eight whole etches of Si and SiO₂, and missed our mark. Three of those, all by halogens or their atoms, had a stage for which no path to a stable product was found, and the other five were off by 0.8 eV on average (about 80%).", "In a random 44 steps with a whole barrier, a harder search from another seed moved that by a mean 0.04 eV (3%), and lowered no highest saddle by over 0.05 eV, but in two it found only a barrier 0.3 or 0.5 eV (5 or 48%) higher. Of eight with a partial or stray path, it lowered one by 1.05 eV (75% of those barriers' mean). Of 11 with no barrier, it gave a saddle in one. ", "Energies are electronic ones, extrapolated to no smearing, with no zero-point, thermal or entropy terms and no spin–orbit coupling. They hold for this slab and coverage, and the slab's size wasn't varied for this case."], "doubts": ["Some of these results are doubtful; see the notes after them."], "reacting_bonds": {"mechanism_searched": "The reacting Ge atom gains F, and the Br atom from which it parts gains H.", "site_and_mechanism": "directly", "bonds_to_form": ["Ge46–F73", "Br64–H74"], "bonds_to_break": ["F73–H74", "Ge46–Br64"]}, "outcome": "One saddle was found on the path.", "values": [{"quantity": "barrier", "definition": "The energy of the saddle less that of the adsorbed complex. The path itself starts 0.56 eV above the latter, and no barrier between those two was calculated.", "eV": {"r²SCAN+rVV10": 1.43, "CCSD(T) on a cluster": 1.8, "HSE06-D3(BJ)": 1.66, "rev-vdW-DF2": 1.34, "RPBE": 1.69, "ωB97M-V": 1.64}, "agreement": "The slab's 4 methods with dispersion span 0.32 eV, or 22% of r²SCAN+rVV10's value.", "zero_point_term_to_add_eV": {"r²SCAN+rVV10": -0.1}}, {"quantity": "saddle's energy from the gas", "definition": "The energy of the saddle less that of the reactants apart. It's negative where the saddle lies below the gas's level.", "eV": {"r²SCAN+rVV10": 1.22, "CCSD(T) on a cluster": 1.63, "HSE06-D3(BJ)": 1.49, "rev-vdW-DF2": 1.17, "RPBE": 1.68, "ωB97M-V": 1.47}, "agreement": "The slab's 4 methods with dispersion agree on the sign, and span 0.32 eV, or 26% of r²SCAN+rVV10's value. RPBE, without dispersion, has the same sign as r²SCAN+rVV10.", "zero_point_term_to_add_eV": {"r²SCAN+rVV10": -0.07}}, {"quantity": "reverse barrier", "definition": "The energy of the saddle less that of the path's end.", "eV": {"r²SCAN+rVV10": 1.02, "CCSD(T) on a cluster": 1.28, "HSE06-D3(BJ)": 1.09, "rev-vdW-DF2": 0.95, "RPBE": 1.52, "ωB97M-V": 1.16}, "agreement": "The slab's 4 methods with dispersion span 0.21 eV, or 21% of r²SCAN+rVV10's value.", "zero_point_term_to_add_eV": {"r²SCAN+rVV10": -0.04}}, {"quantity": "adsorption energy", "definition": "The energy of the adsorbed complex less that of the reactants apart. It's negative where the gas binds, before it reacts. Only places near the reacting sites were searched.", "eV": {"r²SCAN+rVV10": -0.21, "CCSD(T) on a cluster": -0.17, "HSE06-D3(BJ)": -0.17, "rev-vdW-DF2": -0.17, "RPBE": -0.02, "ωB97M-V": -0.18}, "agreement": "The slab's 4 methods with dispersion agree on the sign, and span 0.04 eV, or 19% of r²SCAN+rVV10's value.", "zero_point_term_to_add_eV": {"r²SCAN+rVV10": 0.03}}, {"quantity": "reaction energy", "definition": "The energy of the products apart less that of the reactants apart. It's negative where the step releases energy. The surface after was relaxed from this path's end, and may not be in its lowest form.", "eV": {"r²SCAN+rVV10": 0.48, "CCSD(T) on a cluster": 0.63, "HSE06-D3(BJ)": 0.72, "rev-vdW-DF2": 0.48, "RPBE": 0.18, "ωB97M-V": 0.57}, "agreement": "The slab's 4 methods with dispersion agree on the sign, and span 0.24 eV, or 50% of r²SCAN+rVV10's value. RPBE, without dispersion, has the same sign as r²SCAN+rVV10.", "zero_point_term_to_add_eV": {"r²SCAN+rVV10": -0.06}}, {"quantity": "reaction energy before anything leaves", "definition": "The energy of the path's end less that of the reactants apart.", "eV": {"r²SCAN+rVV10": 0.2, "CCSD(T) on a cluster": 0.35, "HSE06-D3(BJ)": 0.4, "rev-vdW-DF2": 0.23, "RPBE": 0.15, "ωB97M-V": 0.3}, "agreement": "The slab's 4 methods with dispersion agree on the sign, and span 0.20 eV, or 100% of r²SCAN+rVV10's value. RPBE, without dispersion, has the same sign as r²SCAN+rVV10.", "zero_point_term_to_add_eV": {"r²SCAN+rVV10": -0.03}}, {"quantity": "desorption energy of what leaves", "definition": "The energy of the products apart less that of the path's end. It includes the surface's relaxation afterwards, and no barrier to it was searched for.", "eV": {"r²SCAN+rVV10": 0.28, "CCSD(T) on a cluster": 0.28, "HSE06-D3(BJ)": 0.32, "rev-vdW-DF2": 0.26, "RPBE": 0.02, "ωB97M-V": 0.27}, "agreement": "The slab's 4 methods with dispersion agree on the sign, and span 0.06 eV, or 21% of r²SCAN+rVV10's value.", "zero_point_term_to_add_eV": {"r²SCAN+rVV10": -0.03}}], "rate_constants": {"about": "log₁₀ of rates in s⁻¹ over one saddle at one site, by harmonic transition-state theory. Each takes its method's energies, and r²SCAN+rVV10's quantum vibrations of the atoms that the zero-point terms cover, with those under 50 cm⁻¹ raised to that. The spread is that of the methods with dispersion. It isn't the whole error, since tunnelling, other paths, anharmonic motion and the other atoms' entropy are left out. None is given where a barrier is too low for the theory, or from a molecule that the method binds by under 3kT. They haven't been checked against measurements, and aren't rates of growth or etching.", "tables": [{"of": "From the gas over the saddle. It's for a free site and an ideal gas at 1 Torr, and holds while adsorbed molecules mostly desorb again. None is given where they would mostly fill the site.", "rates": [{"celsius": 25, "log10_per_second": {"r²SCAN+rVV10": -16.5, "CCSD(T) on a cluster": -23.4, "HSE06-D3(BJ)": -21.1, "rev-vdW-DF2": -15.7, "RPBE": -24.2, "ωB97M-V": -20.7}, "spread_in_decades": 7.7}, {"celsius": 250, "log10_per_second": {"r²SCAN+rVV10": -8.2, "CCSD(T) on a cluster": -12.2, "HSE06-D3(BJ)": -10.9, "rev-vdW-DF2": -7.8, "RPBE": -12.7, "ωB97M-V": -10.6}, "spread_in_decades": 4.4}, {"celsius": 600, "log10_per_second": {"r²SCAN+rVV10": -3.7, "CCSD(T) on a cluster": -6.1, "HSE06-D3(BJ)": -5.3, "rev-vdW-DF2": -3.5, "RPBE": -6.4, "ωB97M-V": -5.2}, "spread_in_decades": 2.6}]}, {"of": "From the adsorbed complex over the saddle. The molecule can desorb instead, so this doesn't rank gases by how readily they react.", "rates": [{"celsius": 25, "log10_per_second": {"r²SCAN+rVV10": -11.2, "CCSD(T) on a cluster": -17.3, "HSE06-D3(BJ)": -15.1, "rev-vdW-DF2": -9.6, "RPBE": null, "ωB97M-V": -14.8}, "spread_in_decades": 7.7}, {"celsius": 250, "log10_per_second": {"r²SCAN+rVV10": -1.7, "CCSD(T) on a cluster": -5.2, "HSE06-D3(BJ)": -3.9, "rev-vdW-DF2": null, "RPBE": null, "ωB97M-V": -3.8}}]}, {"of": "Backwards from the path's end over the saddle. The molecule can desorb instead, so this doesn't rank gases by how readily they react.", "rates": [{"celsius": 25, "log10_per_second": {"r²SCAN+rVV10": -4.7, "CCSD(T) on a cluster": -9.1, "HSE06-D3(BJ)": -6.0, "rev-vdW-DF2": -3.5, "RPBE": null, "ωB97M-V": -7.2}, "spread_in_decades": 5.6}, {"celsius": 250, "log10_per_second": {"r²SCAN+rVV10": 2.3, "CCSD(T) on a cluster": -0.2, "HSE06-D3(BJ)": 1.6, "rev-vdW-DF2": 3.0, "RPBE": null, "ωB97M-V": 0.9}, "spread_in_decades": 3.2}, {"celsius": 600, "log10_per_second": {"r²SCAN+rVV10": 6.0, "CCSD(T) on a cluster": 4.5, "HSE06-D3(BJ)": 5.6, "rev-vdW-DF2": 6.4, "RPBE": null, "ωB97M-V": 5.2}, "spread_in_decades": 1.9}]}]}, "notes": ["A separate search over sites and conformers found no product of this equation alone that lies more than 0.05 eV below this path's."], "states": {"about": "All of these are r²SCAN+rVV10's, unless a key names another method. An atom's number is its place in the cell, and a bonded neighbour is any atom within about 1.3 times the sum of the covalent radii, which at a saddle can be a mere contact. Energies count from the surface before the step, with any arriving gas far away. An imaginary wavenumber is from DFT's curvature along a direction that the optimiser's model gave, so its size is a lower limit. Stiff vibrations are the harmonic ones above 1300 cm⁻¹, of the atoms around the reacting bonds alone. Bader's charges are left out where their basins were doubtful, and on a slab with covalent bonds between like atoms, where their signs can mislead. Löwdin's are on another scale, and are too positive by the electrons that their orbitals miss, as their mean shows. A slab's gap and edges are those of the whole thin slab at its k-points, surface states and underside included, so they aren't the material's own. Those points omit Γ, so they can overstate even the slab's gap, and serve only to compare states. Where a molecule has no bound empty level, its LUMO is a state of its box. The dipole is the whole cell's, and is positive where its positive end is on top.", "in_order": [{"state": "the surface before the step", "is": "a minimum", "lengths_Å": {"Ge46–Br64": 2.31}, "bonded_neighbours_Å": {"Ge46": "Br64 2.31, Ge39 2.44, Ge40 2.44, Ge37 2.44", "Br64": "Ge46 2.31"}, "loewdin_charges_e": {"Ge46": 0.26, "Br64": -0.14, "mean of all atoms": 0.03}, "gap_eV": {"r²SCAN+rVV10": 1.31, "HSE06-D3(BJ)": 1.69}, "band_edges_from_the_vacuum_eV": {"r²SCAN+rVV10": {"highest_filled": -5.82, "lowest_empty": -4.51}, "HSE06-D3(BJ)": {"highest_filled": -6.05, "lowest_empty": -4.36}}, "dipole_e_Å": -0.87}, {"state": "the arriving gas", "is": "a molecule of HF", "lengths_Å": {"F73–H74": 0.92}, "stiff_vibrations_per_cm": [4095], "bonded_neighbours_Å": {"F73": "H74 0.92", "H74": "F73 0.92"}, "loewdin_charges_e": {"F73": -0.46, "H74": 0.53, "mean of all atoms": 0.04}, "homo_lumo_gap_eV": {"r²SCAN+rVV10": 9.73, "HSE06-D3(BJ)": 10.74}}, {"state": "the adsorbed complex", "is": "a minimum off the path, the lowest that was found with the gas whole, which may lie at another site", "energy_eV": -0.21, "lengths_Å": {"F73–H74": 0.93, "H74–Br65": 2.73, "H74–Br68": 2.74}, "stiff_vibrations_per_cm": [3946], "bonded_neighbours_Å": {"Br65": "Ge47 2.32", "Br68": "Ge50 2.32", "F73": "H74 0.93", "H74": "F73 0.93"}, "loewdin_charges_e": {"Br65": -0.13, "Br68": -0.13, "F73": -0.46, "H74": 0.47, "mean of all atoms": 0.03}, "gap_eV": {"r²SCAN+rVV10": 1.31, "HSE06-D3(BJ)": 1.69}, "dipole_e_Å": -1.2}, {"state": "the path's start", "is": "a minimum", "energy_eV": 0.35, "lengths_Å": {"Ge46–F73": 2.89, "Br64–H74": 2.05, "F73–H74": 0.96, "Ge46–Br64": 2.38}}, {"state": "the saddle", "is": "a saddle", "energy_eV": 1.22, "lengths_Å": {"Ge46–F73": 1.98, "Br64–H74": 1.58, "F73–H74": 1.26, "Ge46–Br64": 2.91}, "angles_deg": {"H74–F73–Ge46": 94, "Br64–Ge46–F73": 64, "F73–H74–Br64": 145, "Ge46–Br64–H74": 56}, "imaginary_wavenumber_per_cm": 394, "stiff_vibrations_per_cm": [1338], "bonded_neighbours_Å": {"Ge46": "F73 1.98, Ge39 2.43, Ge40 2.43, Ge37 2.48, Br64 2.91", "Br64": "H74 1.58, Ge46 2.91", "F73": "H74 1.26, Ge46 1.98", "H74": "F73 1.26, Br64 1.58"}, "loewdin_charges_e": {"Ge46": 0.47, "Br64": -0.18, "F73": -0.45, "H74": 0.29, "mean of all atoms": 0.03}, "gap_eV": {"r²SCAN+rVV10": 1.22, "HSE06-D3(BJ)": 1.62}, "dipole_e_Å": -0.91}, {"state": "the path's end", "is": "a minimum", "energy_eV": 0.2, "lengths_Å": {"Ge46–F73": 1.76, "Br64–H74": 1.43, "F73–H74": 1.96, "Ge46–Br64": 5.07}, "stiff_vibrations_per_cm": [2549], "bonded_neighbours_Å": {"Ge46": "F73 1.76, Ge39 2.43, Ge40 2.43, Ge37 2.44", "Br64": "H74 1.43", "F73": "Ge46 1.76", "H74": "Br64 1.43"}, "loewdin_charges_e": {"Ge46": 0.6, "Br64": -0.17, "F73": -0.46, "H74": 0.22, "mean of all atoms": 0.03}, "gap_eV": {"r²SCAN+rVV10": 1.33, "HSE06-D3(BJ)": 1.7}, "dipole_e_Å": -1.12}, {"state": "the surface after the step", "is": "a minimum", "lengths_Å": {"Ge46–F73": 1.74}, "bonded_neighbours_Å": {"Ge46": "F73 1.74, Ge40 2.44, Ge39 2.44, Ge37 2.44", "F73": "Ge46 1.74"}, "loewdin_charges_e": {"Ge46": 0.62, "F73": -0.46, "mean of all atoms": 0.03}, "gap_eV": {"r²SCAN+rVV10": 1.33, "HSE06-D3(BJ)": 1.7}, "band_edges_from_the_vacuum_eV": {"r²SCAN+rVV10": {"highest_filled": -5.93, "lowest_empty": -4.6}, "HSE06-D3(BJ)": {"highest_filled": -6.17, "lowest_empty": -4.47}}, "dipole_e_Å": -0.94}, {"state": "the leaving gas", "is": "a molecule of HBr", "lengths_Å": {"Br64–H74": 1.42}, "stiff_vibrations_per_cm": [2638], "bonded_neighbours_Å": {"Br64": "H74 1.42", "H74": "Br64 1.42"}, "loewdin_charges_e": {"Br64": -0.14, "H74": 0.22, "mean of all atoms": 0.04}, "homo_lumo_gap_eV": {"r²SCAN+rVV10": 6.8, "HSE06-D3(BJ)": 7.31}}]}, "structures": {"about": "Positions in Å of the reacting groups and the atoms that hold them, with the vacuum along +z. The minima and saddles are r²SCAN+rVV10's. The slab is periodic in its plane, so two bonded atoms may be printed a cell apart.", "the path's start": "Ge37 1.97 8.10 14.01; Ge39 4.01 4.61 14.11; Ge40 6.01 8.08 14.11; Ge46 3.95 6.96 14.80; Br64 3.68 7.11 17.16; F73 6.07 5.73 16.34; H74 5.45 6.09 16.97", "the saddle": "Ge37 2.03 8.07 14.16; Ge39 4.00 4.57 14.03; Ge40 6.04 8.10 14.03; Ge46 4.10 6.87 14.84; Br64 3.28 7.29 17.60; F73 5.34 6.18 16.22; H74 4.62 6.57 17.19", "the path's end": "Ge37 1.99 8.09 14.05; Ge39 4.01 4.60 14.05; Ge40 6.02 8.09 14.05; Ge46 4.00 6.93 14.78; Br64 3.13 7.51 19.74; F73 4.01 6.91 16.54; H74 3.42 7.30 18.36"}, "notes_on_the_results": {"doubts": ["The path's start lies 0.56 eV above the adsorbed complex. No path up to it was converged, so a higher saddle may lie there."]}, "run_times": ["r²SCAN+rVV10 relaxation, with the learned potential PET-MAD choosing the steps, 7 runs (72 to 74 atoms): 64 to 191 s each on 16 vCPUs (AMD EPYC, Intel Xeon).", "r²SCAN+rVV10 single point, with a search for lower electronic states, 10 runs (72 to 74 atoms): 94 to 434 s each on 16 vCPUs (AMD EPYC, Intel Xeon, Intel Xeon Platinum 8488C).", "search for the step's paths with the learned potential PET-MAD and D3(BJ) (74 atoms): 411 s on 16 vCPUs (AMD EPYC).", "starts for a second search with the learned potential PET-MAD and D3(BJ) (74 atoms): 193 s on 8 vCPUs (AMD EPYC).", "searches for saddles and their ends with a learned potential, and not DFT (74 atoms): 27 s on one shared H100.", "single points on a second search's paths with the learned potential PET-MAD and D3(BJ) (74 atoms): 47 s on 4 vCPUs (Intel Xeon).", "r²SCAN+rVV10 relaxation of a molecule in the DFT code, with the learned potential PET-MAD choosing the steps, 2 runs (2 atoms): 11 to 25 s each on 8 vCPUs (AMD EPYC).", "r²SCAN+rVV10 single point of a molecule in the DFT code, with a search for lower electronic states, 2 runs (2 atoms): 17 to 47 s each on 8 vCPUs (AMD EPYC, AMD EPYC 9755).", "r²SCAN+rVV10 search for saddles and their ends in the DFT code, with the learned potential PET-MAD choosing the steps (74 atoms): 1,811 s on 16 vCPUs (Intel Xeon).", "search for the lowest product with the learned potential PET-MAD and D3(BJ) (74 atoms): 66 s on 16 vCPUs (Intel Xeon).", "first guesses at the step's saddles with the learned potential PET-MAD and D3(BJ) (74 atoms): 232 s on 16 vCPUs (AMD EPYC).", "relaxations with a learned potential, and not DFT (72 atoms): 14 s on one shared H100.", "checks of the proposed structures with the learned potential PET-MAD and D3(BJ) (74 atoms): 18 s on 8 vCPUs (AMD EPYC).", "rev-vdW-DF2 single point of a molecule in the DFT code, with a search for lower electronic states, 2 runs (2 atoms): 9 to 18 s each on 8 vCPUs (AMD EPYC).", "RPBE single point of a molecule in the DFT code, with a search for lower electronic states, 2 runs (2 atoms): 6 to 9 s each on 8 vCPUs (AMD EPYC).", "HSE06-D3(BJ) single point of a molecule in the DFT code, with a search for lower electronic states, 2 runs (2 atoms): 12 to 21 s each on 8 vCPUs (AMD EPYC, AMD EPYC 9755).", "ωB97M-V single point of a molecule in the DFT code, with a search for lower electronic states, 2 runs (2 atoms): 30 to 34 s each on 8 vCPUs (AMD EPYC).", "rev-vdW-DF2 single point, with a search for lower electronic states (72 atoms): 134 s on 16 vCPUs (AMD EPYC).", "RPBE single point, with a search for lower electronic states (72 atoms): 130 s on 16 vCPUs (Intel Xeon).", "HSE06-D3(BJ) single point, with a search for lower electronic states (72 atoms): 1,041 s on 16 vCPUs (Intel Xeon).", "ωB97M-V single point, with a search for lower electronic states (72 atoms): 2,486 s on 16 vCPUs (AMD EPYC).", "rev-vdW-DF2 single points on 4 structures in the DFT code, with a search for lower electronic states (74 atoms): 985 s on 16 vCPUs (Intel Xeon).", "RPBE single points on 4 structures in the DFT code, with a search for lower electronic states (74 atoms): 294 s on 16 vCPUs (AMD EPYC).", "HSE06-D3(BJ) single points on 4 structures in the DFT code, with a search for lower electronic states (74 atoms): 4,103 s on 16 vCPUs (AMD EPYC).", "ωB97M-V single points on 4 structures in the DFT code, with a search for lower electronic states (74 atoms): 17,429 s on 16 vCPUs (Intel Xeon).", "r²SCAN+rVV10 force constants by finite differences in the DFT code, 5 runs (72 to 74 atoms): 780 to 1,192 s each on 16 vCPUs (AMD EPYC, AMD EPYC 9755, Intel Xeon).", "r²SCAN+rVV10 force constants by finite differences in the DFT code, 2 runs (2 atoms): 25 to 32 s each on 8 vCPUs (AMD EPYC).", "single points of a molecule or a capped cluster in HSE06-D3(BJ), ωB97M-V, r²SCAN+rVV10, in a triple-zeta basis, in the DFT code, 7 runs (2 to 16 atoms): 3 to 36 s each on 8 vCPUs (AMD EPYC, Intel Xeon).", "CCSD(T) of a molecule or a capped cluster in a triple-zeta basis, with MP2 in a quadruple-zeta one, in the DFT code, 2 runs (14 atoms): 53 to 59 s each on 16 vCPUs (AMD EPYC).", "CCSD(T) of a molecule or a capped cluster in a triple-zeta basis, with MP2 in a quadruple-zeta one, in the DFT code, 2 runs (2 atoms): 4 to 7 s each on 8 vCPUs (AMD EPYC, Intel Xeon).", "CCSD(T) of a molecule or a capped cluster in a triple-zeta basis, with MP2 in a quadruple-zeta one, in the DFT code, 3 runs (16 atoms): 46 to 66 s each on 32 vCPUs (AMD EPYC, AMD EPYC 9755)."]}